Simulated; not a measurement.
{"formula": "Mn3TiSe6", "space_group": "R3", "property": "magnetic moments under pressure", "method": {"name": "r²SCAN, from cells of slightly less and more volume with the shape and atoms relaxed, at 0 K", "program": "dft", "known_error": "In our tests of r²SCAN on three strongly magnetic metals, the net moment's fall with pressure was within 12% of the measured one in two of them, but three times too small in YFe₂, and in 29 crystals whose d ln m/d ln V was 1 or more, another meta-GGA found no magnetic order in half, and typically differed by a factor of two in the rest."}, "notes": ["The remaining notes are on the crystal's structure and ground state.", "Without a U, r²SCAN can turn an insulating sulfide or selenide with moments into a metal, as r²SCAN did GaV₄S₈ in our tests, though most such metals had no gap in HSE06 either.", "r²SCAN can give a metal moments that are too large, or that the real one lacks, and can choose the wrong order."], "caution": "The crystal's structure or ground state is in some doubt; see the notes after the results.", "values": {"log_moment_slope_with_log_volume": 0.4, "hydrostatic_bulk_modulus_GPa": 69.3}, "structure": {"cell": {"a": 6.489, "c": 17.571}, "sites": [["Mn", "3a", 0, 0, 0], ["Mn", "3a", 0, 0, 0.1875], ["Mn", "3a", 0, 0, 0.4962], ["Ti", "3a", 0, 0, 0.6834], ["Se", "9b", 0.0078, 0.6913, 0.5917], ["Se", "9b", 0.0199, 0.3466, 0.7574]], "relaxed_in": "r²SCAN", "starting_structure": "a calculated one from the Alexandria database"}, "ground_state": {"method": "r²SCAN", "program": "dft", "energy_above_hull_meV_per_atom": 64, "magnetic_order": "ferromagnetic"}, "notes_on_the_results": {"notes": ["With 2% less and more volume (steps of 0.02 in ln V), and the shape and atoms relaxed, in the same magnetic order, the pressure changes by +1.45 and −1.32 GPa, which is a bulk modulus of 69.3 GPa. Each 1% of volume changes a by 0.32% and c by 0.35%.", "The integral of the spin density's size, which is 1.43 μB per atom, changes by −0.79% when squeezed and by +0.80% when stretched, so d ln m/d ln V is 0.40. The net moment doesn't change.", "The remaining notes are on the crystal's structure and ground state.", "The Mn and Ti ions lie on a symmetry axis and, by a rough count from the net moment, may have their d level partly filled, and no run started from a Jahn–Teller distortion that alternates from ion to ion. So r²SCAN could have missed a gap that needs such a distortion, or an order of the orbitals or charges."]}, "run_times": {"this_property": ["r²SCAN relaxation in a fixed cell, 5 runs (10 atoms, 432 k-points, spin-polarised): from 25 s (1 step) to 69 s (6 steps) on 16 vCPUs (AMD EPYC), summing to 3.6 min."]}}